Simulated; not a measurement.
{"material": "amorphous Ba₀.₈Ga₀.₂O₀.₉₄N₀.₁ on 4H-SiC", "family": "amorphous insulators on GaN and silicon carbide", "design": {"channel": "4H-SiC", "host": "Ba", "guest": "Ga", "share": 0.2, "nitrogen": 0.1}, "what": "one cell of amorphous Ba₀.₈Ga₀.₂O₀.₉₄N₀.₁", "formula": "Ba37Ga9N5O43", "method": "Quenched from the melt with the learned potential PET-MAD, which also gave the vibrations, and relaxed with its cell in r²SCAN (our DFT code). The gap with vibrations is from one snapshot, so its difference from the gap at rest is noisy. A gap is at Γ. It passes over one filled level for every 20 anions, and up to as many empty ones that are spread over fewer than ten atoms. The optical permittivity is from r²SCAN in VASP.", "check_against_measurements": {"summary": "Barriers for holes were compared with 18 photoemission values from three groups, mostly of simple oxides on GaN. A change of insulator within one group's values was 0.63 eV off, against 1.03 eV for predicting no change, but among the metal oxides alone it was hardly better than predicting no change. Barriers for electrons failed the same check (1.6 eV off, no better than no change), and oxynitrides, the interface's own dipole and the other properties are unchecked.", "properties": {"barrier for holes": {"bar": "missed, with an error in a change of 0.63 eV, where 0.5 was allowed and predicting no change gives 1.03", "least_change_taken_as_resolved": "0.65 eV"}}, "failed": {"barrier for electrons": "an error in a change of 1.63 eV, against a bar of 0.50 and 1.60 for predicting no change"}}, "known_limit": "Against 12 measured cases on GaN and SiC, ten of this method's conduction edges were within about 0.8 eV, as often high as low. MgO's was about 3 eV too low, and that of an oxide of Al and Ti 1.5 eV too high. So a change in the barrier for electrons between insulators was no better than predicting none.", "caveats": ["By our own rule, a cell is partly crystallised if its cations' strongest Bragg peak is over half a perfect crystal's. Glassy ones have 0.15 to 0.4 of it, and some lie between.", "The hybrid's gaps of these glasses can miss those of real films by about 2 eV either way. Silica's is 9.9 eV against a measured 8.9 (Afanas'ev and Stesmans, 2000), and MgO's barriers on GaN are 2.3 eV for holes and 0.1 for electrons, against a measured 1.2 and 2.8 (Supardan and colleagues, 2019)."], "quench_ps": 13.8, "partly_crystallised": false, "gap_ev": {"r2scan": 1.817, "hse06": 2.55, "dielectric_dependent_pbe0": 3.384, "dielectric_dependent_pbe0_with_vibrations": 3.265}, "cations": {"Ba": {"anions_around": 5.108, "median_bond_angstrom": 2.687}, "Ga": {"anions_around": 3.889, "median_bond_angstrom": 1.876}}, "largest_force_left_ev_angstrom": 0.081, "structure_from_learned_potential": {"lattice_angstrom": [[12.748, 0.0, 0.0], [0.0, 12.748, 0.0], [0.0, 0.0, 12.748]], "sites_fractional": [["O", 0.0876, 0.3477, 0.2563], ["Ga", 0.9609, 0.3956, 0.5802], ["Ba", 0.9356, 0.869, 0.7119], ["Ba", 0.1677, 0.6082, 0.591], ["O", 0.0893, 0.6126, 0.0039], ["Ba", 0.152, 0.848, 0.4794], ["Ba", 0.7393, 0.3493, 0.0524], ["Ba", 0.7256, 0.1223, 0.8247], ["Ga", 0.1608, 0.2322, 0.303], ["Ga", 0.1071, 0.7562, 0.9958], ["O", 0.6375, 0.5421, 0.0075], ["O", 0.6661, 0.7657, 0.0634], ["Ba", 0.8242, 0.8803, 0.9768], ["Ba", 0.6002, 0.0454, 0.5239], ["Ba", 0.2014, 0.456, 0.3866], ["O", 0.4591, 0.6455, 0.1064], ["O", 0.5214, 0.4609, 0.6796], ["O", 0.29, 0.4339, 0.6133], ["N", 0.2369, 0.9541, 0.695], ["Ba", 0.6444, 0.8209, 0.2498], ["Ba", 0.1358, 0.9825, 0.8607], ["O", 0.5897, 0.9934, 0.8825], ["O", 0.8746, 0.4775, 0.6776], ["Ba", 0.3247, 0.7702, 0.8003], ["O", 0.5121, 0.3162, 0.0994], ["Ga", 0.3525, 0.9573, 0.6035], ["O", 0.298, 0.0358, 0.9773], ["Ba", 0.4596, 0.898, 0.0146], ["O", 0.7666, 0.1781, 0.1878], ["O", 0.35, 0.899, 0.4671], ["Ba", 0.365, 0.738, 0.2592], ["O", 0.9246, 0.2818, 0.0179], ["O", 0.4293, 0.9319, 0.2065], ["O", 0.2552, 0.665, 0.4218], ["O", 0.8737, 0.5057, 0.9378], ["Ba", 0.6926, 0.3647, 0.6294], ["Ba", 0.8903, 0.6071, 0.4625], ["O", 0.5343, 0.6755, 0.3324], ["O", 0.9029, 0.0976, 0.3568], ["O", 0.6895, 0.1732, 0.6394], ["O", 0.9881, 0.7483, 0.5549], ["Ba", 0.9844, 0.6175, 0.8216], ["Ba", 0.8292, 0.6222, 0.1026], ["N", 0.129, 0.106, 0.2383], ["O", 0.0212, 0.2836, 0.6589], ["Ba", 0.1758, 0.1612, 0.5817], ["Ba", 0.8623, 0.8869, 0.4383], ["Ba", 0.2919, 0.5698, 0.0092], ["O", 0.2066, 0.3788, 0.9957], ["O", 0.8482, 0.9578, 0.1743], ["Ba", 0.322, 0.2349, 0.05], ["Ba", 0.5679, 0.1545, 0.2068], ["Ba", 0.423, 0.2915, 0.5234], ["O", 0.0386, 0.9, 0.3106], ["Ba", 0.8885, 0.3255, 0.3127], ["O", 0.705, 0.3318, 0.8382], ["Ba", 0.909, 0.3327, 0.8298], ["Ba", 0.2184, 0.3564, 0.7986], ["O", 0.5172, 0.1842, 0.3856], ["O", 0.8649, 0.7508, 0.2718], ["Ba", 0.3592, 0.064, 0.3603], ["Ga", 0.7956, 0.0598, 0.2647], ["Ba", 0.2119, 0.9416, 0.138], ["Ba", 0.4179, 0.0794, 0.7992], ["Ga", 0.5669, 0.6703, 0.0106], ["Ba", 0.0413, 0.4297, 0.0777], ["Ba", 0.8818, 0.14, 0.5664], ["Ba", 0.5105, 0.3927, 0.8909], ["N", 0.254, 0.2507, 0.4101], ["N", 0.0169, 0.8476, 0.0702], ["O", 0.3714, 0.2563, 0.8552], ["Ga", 0.9517, 0.8478, 0.2023], ["Ba", 0.5705, 0.5065, 0.2126], ["O", 0.517, 0.7271, 0.887], ["O", 0.0612, 0.0355, 0.4864], ["Ba", 0.7205, 0.5648, 0.8228], ["O", 0.3582, 0.6502, 0.6536], ["N", 0.0345, 0.4835, 0.4882], ["O", 0.7783, 0.4707, 0.2148], ["O", 0.851, 0.3253, 0.5049], ["Ba", 0.9616, 0.1094, 0.0726], ["Ga", 0.0422, 0.0456, 0.3417], ["O", 0.2536, 0.7804, 0.018], ["O", 0.3894, 0.1026, 0.5836], ["O", 0.0971, 0.7856, 0.8489], ["Ba", 0.4565, 0.7288, 0.5124], ["O", 0.339, 0.5134, 0.8294], ["O", 0.778, 0.9382, 0.6117], ["Ba", 0.6331, 0.844, 0.7599], ["Ga", 0.3876, 0.5136, 0.6903], ["O", 0.8243, 0.7419, 0.8214], ["O", 0.6948, 0.9951, 0.3444], ["O", 0.9113, 0.0331, 0.8697], ["O", 0.4752, 0.893, 0.6569]]}, "structure_after_r2scan": {"lattice_angstrom": [[12.079, -0.02, 0.252], [-0.02, 13.054, -0.162], [0.252, -0.162, 13.113]], "sites_fractional": [["O", 0.104, 0.3638, 0.2697], ["Ga", 0.9608, 0.3825, 0.6018], ["Ba", 0.9514, 0.8677, 0.6948], ["Ba", 0.1816, 0.6382, 0.6085], ["O", 0.0542, 0.6297, 0.0391], ["Ba", 0.1511, 0.8438, 0.4549], ["Ba", 0.7411, 0.3472, 0.0596], ["Ba", 0.7505, 0.0994, 0.7958], ["Ga", 0.168, 0.2469, 0.3184], ["Ga", 0.1061, 0.7623, 0.0245], ["O", 0.6275, 0.5311, 0.0142], ["O", 0.6488, 0.7561, 0.069], ["Ba", 0.8069, 0.8743, 0.9634], ["Ba", 0.5786, 0.0237, 0.5201], ["Ba", 0.2122, 0.4641, 0.4184], ["O", 0.4366, 0.6114, 0.1216], ["O", 0.5261, 0.4456, 0.7334], ["O", 0.3776, 0.5003, 0.5568], ["N", 0.1907, 0.9127, 0.6638], ["Ba", 0.6399, 0.8425, 0.2459], ["Ba", 0.1326, 0.9568, 0.8638], ["O", 0.6249, 0.9665, 0.8757], ["O", 0.8571, 0.4635, 0.6978], ["Ba", 0.3508, 0.7683, 0.7859], ["O", 0.465, 0.2729, 0.0759], ["Ga", 0.3312, 0.9465, 0.6079], ["O", 0.306, 0.0254, 0.9535], ["Ba", 0.4781, 0.8975, 0.0045], ["O", 0.7422, 0.1861, 0.1929], ["O", 0.3627, 0.8942, 0.4723], ["Ba", 0.3509, 0.7389, 0.2456], ["O", 0.9377, 0.2853, 0.0359], ["O", 0.4367, 0.9463, 0.197], ["O", 0.2539, 0.6698, 0.42], ["O", 0.8748, 0.4997, 0.9453], ["Ba", 0.6875, 0.3475, 0.6541], ["Ba", 0.8815, 0.5836, 0.5358], ["O", 0.5507, 0.6833, 0.3238], ["O", 0.9109, 0.1292, 0.3245], ["O", 0.658, 0.1613, 0.6282], ["O", 0.987, 0.7443, 0.5467], ["Ba", 0.0009, 0.6119, 0.844], ["Ba", 0.8301, 0.6254, 0.1089], ["N", 0.154, 0.1233, 0.244], ["O", 0.985, 0.2568, 0.6609], ["Ba", 0.1508, 0.1389, 0.593], ["Ba", 0.8683, 0.8731, 0.428], ["Ba", 0.2888, 0.5957, 0.9791], ["O", 0.192, 0.4124, 0.9422], ["O", 0.8258, 0.9757, 0.1614], ["Ba", 0.2798, 0.2328, 0.0139], ["Ba", 0.5367, 0.1479, 0.197], ["Ba", 0.4261, 0.2762, 0.5264], ["O", 0.0359, 0.9198, 0.2861], ["Ba", 0.8846, 0.3319, 0.3042], ["O", 0.7106, 0.2948, 0.8518], ["Ba", 0.9213, 0.3321, 0.8465], ["Ba", 0.2409, 0.3858, 0.759], ["O", 0.5019, 0.166, 0.3882], ["O", 0.8525, 0.7773, 0.2477], ["Ba", 0.3382, 0.0583, 0.3713], ["Ga", 0.7869, 0.074, 0.2631], ["Ba", 0.2233, 0.9619, 0.132], ["Ba", 0.4423, 0.0849, 0.7898], ["Ga", 0.5498, 0.6535, 0.0294], ["Ba", 0.0512, 0.4381, 0.0853], ["Ba", 0.8535, 0.1436, 0.5252], ["Ba", 0.5154, 0.3658, 0.9103], ["N", 0.2408, 0.2546, 0.4394], ["N", 0.0151, 0.8763, 0.0544], ["O", 0.3566, 0.254, 0.833], ["Ga", 0.9409, 0.8727, 0.1824], ["Ba", 0.5691, 0.5158, 0.2335], ["O", 0.4811, 0.7093, 0.9203], ["O", 0.0417, 0.0325, 0.4692], ["Ba", 0.7121, 0.5641, 0.831], ["O", 0.5218, 0.6651, 0.6684], ["N", 0.0631, 0.488, 0.5739], ["O", 0.7785, 0.47, 0.2124], ["O", 0.8562, 0.3503, 0.5001], ["Ba", 0.9555, 0.1055, 0.0659], ["Ga", 0.0456, 0.0587, 0.329], ["O", 0.2455, 0.7705, 0.0844], ["O", 0.3634, 0.0914, 0.5942], ["O", 0.1486, 0.7582, 0.8808], ["Ba", 0.4493, 0.7062, 0.4906], ["O", 0.3104, 0.5728, 0.7624], ["O", 0.7806, 0.9339, 0.609], ["Ba", 0.6409, 0.824, 0.727], ["Ga", 0.4415, 0.5437, 0.6785], ["O", 0.833, 0.736, 0.8115], ["O", 0.7166, 0.0012, 0.3643], ["O", 0.9251, 0.0264, 0.8732], ["O", 0.4593, 0.9085, 0.6771]]}, "run_times": ["r²SCAN and HSE06 on the channel's crystal in our DFT code (8 atoms): 8 s on 16 vCPUs (Intel Xeon).", "melt, quench and vibrations of the glass with PET-MAD, 6 runs (94 atoms): 1,491 to 1,587 s each on 4 vCPUs (AMD EPYC).", "r²SCAN relaxation of the glass in our DFT code, 6 runs (94 atoms): 520 to 1,796 s each on 16 vCPUs (Intel Xeon).", "levels of the glass in our DFT code, once with HSE06 and twice with dielectric-dependent PBE0, 6 runs (94 atoms): 467 to 1,024 s each on 16 vCPUs (Intel Xeon).", "melt and quench of the insulator on the channel with PET-MAD, 10 runs (272 atoms): 1,124 to 1,626 s each on 16 vCPUs (AMD EPYC).", "r²SCAN relaxation of the stack in our DFT code, 10 runs (368 atoms): 373 to 960 s each on 16 vCPUs (Intel Xeon)."]}